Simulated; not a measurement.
{"formula": "Sr2InNbO6", "space_group": "P2_1/c", "property": "lattice thermal conductivity", "of": {"temperature_K": 300}, "method": {"name": "the phonons' Boltzmann equation with three-phonon, four-phonon and isotope scattering, and wave-like tunnelling between branches, on forces from r²SCAN", "program": "The DFT code, phono3py 4.13 and FourPhonon 1.3, with our own scripts for the force constants", "known_error": "In our test of r²SCAN near 300 K on 44 crystals that are bonded in three dimensions, it lay typically 13% above single crystals' measured values and 50% above polycrystals', and one in ten was off by a factor of 2."}, "notes": ["The conductivity is a mean over directions, for the perfect lattice as it is at 0 K, whether or not that survives to this temperature.", "The force constants were fitted to the forces in 70 randomly displaced supercells, with Born charges found by perturbation theory with r²SCAN.", "The strongest bonds set the cubic forces' share, which says little of a loosely held atom.", "The carriers' medians are weighted by the heat that each mode carries, and that of the free path needn't be the product of the other two. These medians follow whichever modes still carry the heat, so more scattering can raise them.", "Branches are counted from the lowest at each wavevector.", "The phonons' mesh has 315 wavevectors, and a listed mode's share of the heat is that of all its equivalent wavevectors together. The modes nearest Γ also stand for the longer waves that the mesh misses, so their shares, and those of the lowest frequencies, depend on the mesh.", "Tunnelling between branches is in the conductivity, and is left out of the shares of the heat and of the medians.", "The grains' walls are taken to scatter every phonon.", "Wavevectors q are in the reciprocal axes of the conventional cell.", "The remaining notes are on the crystal's structure and ground state.", "In a wide-gap oxide of Ti, V, Nb, Ta, Mo or W, the gap in r²SCAN is typically 0 to 15% below the measured edge of absorption, by our tests."], "caution": "The crystal's structure or ground state is in some doubt; see the notes after the results.", "values": {"conductivity_W_per_m_K": 3.6, "conductivity_by_axis_W_per_m_K": {"a": 3.6, "b": 3.5, "c": 3.6}, "principal_conductivities_W_per_m_K": [3.5, 3.6, 3.8], "isotopically_pure_conductivity_W_per_m_K": 3.6, "conductivity_in_100_nm_grains_W_per_m_K": 2.8, "frequency_below_which_heat_is_carried_in_100_nm_grains_cm-1": {"50%": 76, "90%": 260}, "percent_of_heat_by_the_lowest_three_branches_in_100_nm_grains": 54, "lattice_thermal_diffusivity_mm2_per_s": 1.4, "isochoric_heat_capacity_MJ_per_m3_K": 2.51, "heat_carriers": {"median_free_path_nm": 23, "median_speed_km_per_s": 3.0, "median_lifetime_ps": 6.7, "percent_of_heat_capacity_that_carries_half_the_heat": 0.54}, "frequency_below_which_heat_is_carried_cm-1": {"50%": 63, "90%": 205}, "percent_of_heat_by_frequency_cm-1": {"0 to 50": 32, "50 to 100": 36, "100 to 150": 12, "150 to 200": 9, "200 to 250": 3, "250 to 300": 1, "300 to 350": 2, "350 to 400": 2, "over 400": 4}, "percent_of_heat_by_branch": {"1": 21, "2": 21, "3": 23, "4": 1, "5": 1, "6": 1, "7 to 60": 31}, "modes_that_carry_the_most_heat": [{"branch": 3, "at": "q = (1/9, 0, −1/45)", "equivalent_wavevectors": 2, "frequency_cm-1": 49, "speed_km_per_s": 6.4, "lifetime_ps": 23, "percent_of_heat": 5.0}, {"branch": 3, "at": "q = (1/9, 0, −2/9)", "equivalent_wavevectors": 2, "frequency_cm-1": 52, "speed_km_per_s": 6.3, "lifetime_ps": 19, "percent_of_heat": 4.0}, {"branch": 3, "at": "q = (0, 0, 1/5)", "equivalent_wavevectors": 2, "frequency_cm-1": 54, "speed_km_per_s": 6.3, "lifetime_ps": 13, "percent_of_heat": 2.9}, {"branch": 3, "at": "q = (0, 1/7, 1/5)", "equivalent_wavevectors": 4, "frequency_cm-1": 75, "speed_km_per_s": 5.8, "lifetime_ps": 8.1, "percent_of_heat": 2.7}, {"branch": 3, "at": "q = (0, 1/7, 0)", "equivalent_wavevectors": 2, "frequency_cm-1": 52, "speed_km_per_s": 5.8, "lifetime_ps": 12, "percent_of_heat": 2.6}, {"branch": 3, "at": "q = (1/9, 1/7, −1/45)", "equivalent_wavevectors": 4, "frequency_cm-1": 70, "speed_km_per_s": 5.8, "lifetime_ps": 7.5, "percent_of_heat": 2.5}, {"branch": 2, "at": "q = (0, 1/7, 0)", "equivalent_wavevectors": 2, "frequency_cm-1": 31, "speed_km_per_s": 3.6, "lifetime_ps": 28, "percent_of_heat": 2.4}, {"branch": 1, "at": "q = (0, 0, 1/5)", "equivalent_wavevectors": 2, "frequency_cm-1": 30, "speed_km_per_s": 3.5, "lifetime_ps": 35, "percent_of_heat": 2.4}], "heat_capacity_weighted_anharmonic_linewidth_percent_of_frequency": 3.1, "cubic_forces_at_classical_thermal_displacements_percent_of_harmonic": 15, "four_phonon_percent_of_heat_carrying_phonons_scattering": 10, "tunnelling_percent_of_conductivity": 14}, "structure": {"cell": {"a": 5.734, "b": 5.769, "c": 9.947, "beta": 125.29}, "sites": [["Sr", "4e", 0.2435, 0.0303, 0.7496], ["In", "2a", 0, 0, 0], ["Nb", "2d", 0.5, 0, 0.5], ["O", "4e", 0.1909, 0.206, 0.4646], ["O", "4e", 0.2579, 0.7257, 0.4623], ["O", "4e", 0.33, 0.0162, 0.2605]], "relaxed_in": "r²SCAN", "starting_structure": "a measured one from the Crystallography Open Database"}, "ground_state": {"method": "r²SCAN", "program": "dft", "energy_above_hull_meV_per_atom": 0, "magnetic_order": "none"}, "notes_on_the_results": {"notes": ["The direction of the lowest principal value lies along b.", "The conductivity would be 10% higher without four-phonon scattering, and unchanged in the relaxation-time approximation.", "Our own correction for the longest sound waves, which phono3py's mesh samples poorly, gives 15% of the conductivity.", "Tunnelling isn't calculated again for the mean values without four-phonon scattering, with one isotope of each element and in grains, but is held at 0.52 W/(m K).", "By the fitted force constants, the lowest optical mode at Γ is 92 cm⁻¹, with 65% of its kinetic energy on Sr, 12% on O, 12% on In and 11% on Nb; and the lowest mode of the waves that double the cell, at q = (0, 0, 1/2), is 66 cm⁻¹, moving the atoms mostly along b, with 48% of its kinetic energy on Sr, 21% on In, 16% on O and 15% on Nb.", "A separate calculation of its harmonic spectrum, by frozen waves, found no imaginary mode at its own wavevectors.", "The remaining notes are on the crystal's structure and ground state.", "Learned potentials relaxed some other structures of this formula and put them higher, and DFT didn't calculate them, so one may still be lower."]}, "run_times": {"this_property": ["Drawing of randomly displaced supercells: 2 s on 4 vCPUs (AMD EPYC).", "r²SCAN single point, 74 runs: from 8 s (60 atoms, 6 k-points) to 31 s (100 atoms, 9 k-points) on 16 vCPUs (AMD EPYC), summing to 19 min.", "r²SCAN DFPT permittivity and Born charges with their ground state (20 atoms, 36 k-points, further k-points of its own for the field's response): 18 s on 16 vCPUs (AMD EPYC).", "phono3py and FourPhonon, phonon Boltzmann transport with three-phonon scattering and randomly sampled four-phonon processes, after a fit of force constants to given forces (20 atoms, 315 three-phonon q-points): 6.6 min on 16 vCPUs (AMD EPYC).", "Together these used 7.0 vCPU-hours."]}}